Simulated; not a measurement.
{"formula": "Ca8Ga2Ge", "space_group": "C2/m", "property": "magnetic moments under pressure", "method": {"name": "r²SCAN, from cells of slightly less and more volume with the shape and atoms relaxed, at 0 K", "program": "dft", "known_error": "In our tests of r²SCAN on three strongly magnetic metals, the net moment's fall with pressure was within 12% of the measured one in two of them, but three times too small in YFe₂, and in 29 crystals whose d ln m/d ln V was 1 or more, another meta-GGA found no magnetic order in half, and typically differed by a factor of two in the rest."}, "caution": "The crystal's structure or ground state is in some doubt; see the notes after the results.", "values": {"log_moment_slope_with_log_volume": 0.76, "hydrostatic_bulk_modulus_GPa": 26.3}, "structure": {"cell": {"a": 18.66, "b": 5.22, "c": 7.277, "beta": 108.97}, "sites": [["Ca", "4i", 0.0951, 0, 0.4385], ["Ca", "4i", 0.1651, 0, 0.9605], ["Ca", "4i", 0.2915, 0, 0.6871], ["Ca", "4i", 0.4709, 0, 0.207], ["Ga", "4i", 0.3198, 0, 0.2996], ["Ge", "2a", 0, 0, 0]], "relaxed_in": "r²SCAN", "starting_structure": "a calculated one from the Alexandria database"}, "ground_state": {"method": "r²SCAN", "program": "dft", "energy_above_hull_meV_per_atom": 40, "magnetic_order": "ferromagnetic", "kind_of_order_is_decided_in_this_method": false}, "notes_on_the_results": {"notes": ["With 2% less and more volume (steps of 0.02 in ln V), and the shape and atoms relaxed, in the same magnetic order, the pressure changes by +0.55 and −0.50 GPa, which is a bulk modulus of 26.3 GPa. Each 1% of volume changes a by 0.51%, b by 0.16% and c by 0.20%, and the angles too.", "The integral of the spin density's size, which is 0.23 μB per atom, changes by −1.56% when squeezed and by +1.47% when stretched, so d ln m/d ln V is 0.76. The net moment changes by −0.013 and +0.012 μB per formula unit.", "The remaining notes are on the crystal's structure and ground state.", "The magnetic order is undecided, since a rougher run with opposed spins, which are slight within the atomic spheres, ended near or below parallel spins and wasn't followed up. DFT often gives a metal weak moments that the real one lacks, so this one's may not be real."]}, "run_times": {"this_property": ["r²SCAN relaxation in a fixed cell, 7 runs (11 atoms, 315 k-points, spin-polarised): from 57 s (3 steps) to 2.2 min (4 steps) on 16 vCPUs, summing to 11 min."]}}